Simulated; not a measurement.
{"material": "Hf0.5Zr0.5O2 with Zn on 3.12% of the cation sites and compensating vacancies on 1.56% of the O sites, as a (111) film at -2% biaxial strain", "wanted": "its permittivity, stiffness and piezoelectric constants", "series": ["Hf0.5Zr0.5O2 with 1 X on cation sites and 1 anion vacancy, in a cell of 32 formula units, as a (111) film at -2% strain: the element X changes", "Hf0.5Zr0.5O2 with 1 Zn on cation sites and 1 anion vacancy, in a cell of 32 formula units, as a (111) film: the strain changes"], "method": "Plane-wave PAW DFT in our DFT code, at 0 K, in a neutral periodic cell of 32 formula units, Zr16Hf15ZnO63, with a smooth cutoff centred at 570 eV (510 in HSE06). Structures were searched with the learned potential PET-MAD, and relaxed on the forces of r²SCAN+rVV10. The cations are in one fixed quasi-random arrangement. Vacancies and guest anions are on the lowest sites that a search of each stress-free phase found. The search for the tetragonal phase leans against forms in which Hf and Zr lose their eighth bond, so such a form can lie lower. The film is a bulk cell with no surfaces, whose plane is held at this strain from the same composition's stress-free polar phase (positive is tensile). It can stretch and shear out of that plane. The other phases are clamped to that plane, each in the lowest of the orientations that fit it best. One that wasn't found may last in an orientation that fits less well. Values in r²SCAN, PBEsol and LDA are each relaxed again in that functional, on its own lattice. Gaps are between the last filled and the first empty level on four k-points that include Γ, after a search for lower electronic states, and HSE06's are on the r²SCAN+rVV10 structures. Optical permittivities and Born charges are by perturbation theory, on k-points that our DFT code refines. The ions' harmonic response, the stiffness and the Berry phases are by finite differences on the k-point (¼, ¼, ¼).", "definitions": "Permittivities are relative and at fixed strain, stiffnesses are at fixed field, and piezoelectric constants are the proper ones. All are those of one domain, with no part from moving walls, hopping defects or a change of phase. Axes 1, 2 and 3 are x, y and z, which lie along or near each cell's a, b and c. In the polar phase a is the long axis, and c points along the polarisation as counted from the fluorite structure. The tetragonal phase has a cell like the fluorite's, and its fourfold axis is that of its largest shift, which is usually a. d33f is along the normal of the film, with the plane across it clamped. A mean is a third of the trace. Stiffnesses are the slopes of the stress in the strained state, and C13 is that of σ3. The effective polar frequency is that at which one vibration with all the Born charges' strength would give the ions' part of the permittivity. The shifts are means along axis 3, for a field or a strain along it, and linearity is tested only there. Coordinations are Hoppe's effective ones.", "known_errors": ["Mean errors of r²SCAN+rVV10 against measurements at room temperature, with marks that were set beforehand: monoclinic and polar fluorites' static permittivity, 17% on 4 values (mark 25%); bulk yttria-stabilised zirconia's static permittivity, 21% on 4 values (mark 20%) and 44% on 1 change with doping, which misses; doped tetragonal and cubic films' static permittivity, 41% on 6 values (mark 25%), which misses; yttria-stabilised zirconia's optical permittivity, 9% on 1 value (mark 10%).", "For HfO2 and its alloys alone, the sizes were off by these amounts: static permittivity −31 to +145% (8 values).", "For ZrO2 and its alloys alone, the sizes were off by these amounts: static permittivity −11 to +27% (6 values); optical permittivity +9% (1 value).", "Laboratories differ by up to about half on these permittivities. Stiffnesses, piezoelectric constants, strained films and uncompensated vacancies weren't checked against measurements.", "Against denser k-meshes, in one or two doped cells, the semilocal permittivities, stiffnesses and e33 moved by 0.2% at most, and the shears' e by under 2%, but the one k-point splits tetragonal HfO2's two equal principal values by up to 6%.", "In 16 polar cells VASP, along our DFT code's patterns of shifts, differed on average by 2.9% in the ions' part of ε33, 3.7% in e33 and 0.6% in C33.", "In 3 doped hafnias, the standard deviation between two or three quasi-random arrangements was 0 to 2% in the monoclinic phase's mean static permittivity, 1 to 5% in the polar one's, 18 to 39% in the tetragonal one's and 7 to 43% in e33.", "In 5 doped zirconias, the standard deviation between two or three quasi-random arrangements was 0 to 1% in the monoclinic phase's mean static permittivity, 1 to 10% in the polar one's, 2 to 7% in the tetragonal one's and 3 to 32% in e33."], "doubts": ["Some of these results are doubtful; see the notes after them."], "phases": {"polar orthorhombic (Pca2₁)": {"mean_static_permittivity": {"r²SCAN+rVV10": 22.3, "r²SCAN": 22.8, "PBEsol": 23.5, "LDA": 22.4}, "static_permittivity_normal_to_the_film": {"r²SCAN+rVV10": 23.5, "r²SCAN": 24.2, "PBEsol": 24.8, "LDA": 23.4}, "static_permittivity_11_22_33": {"r²SCAN+rVV10": [19.1, 22.9, 24.8], "r²SCAN": [19.5, 23.7, 25.1], "PBEsol": [20.2, 24.7, 25.5], "LDA": [19.2, 23.4, 24.6]}, "mean_optical_permittivity": {"r²SCAN+rVV10": 4.87, "r²SCAN": 4.84, "PBEsol": 5.3, "LDA": 5.3}, "e33_C_per_m2": {"r²SCAN+rVV10": -1.91, "r²SCAN": -1.65, "PBEsol": -1.82, "LDA": -2.15}, "e31_C_per_m2": {"r²SCAN+rVV10": -1.25, "r²SCAN": -1.4, "PBEsol": -1.2, "LDA": -1.01}, "e32_C_per_m2": {"r²SCAN+rVV10": -1.81, "r²SCAN": -1.74, "PBEsol": -1.73, "LDA": -1.77}, "e15_C_per_m2": {"r²SCAN+rVV10": -0.18, "r²SCAN": -0.2, "PBEsol": -0.18, "LDA": -0.13}, "e24_C_per_m2": {"r²SCAN+rVV10": 0.67, "r²SCAN": 0.68, "PBEsol": 0.71, "LDA": 0.72}, "d33f_pm_per_V": {"r²SCAN+rVV10": -3.5, "r²SCAN": -3.77, "PBEsol": -3.47, "LDA": -3.15}, "C11_C22_C33_GPa": {"r²SCAN+rVV10": [414, 400, 386], "r²SCAN": [397, 400, 394], "PBEsol": [396, 383, 372], "LDA": [428, 401, 379]}, "C23_C13_C12_GPa": {"r²SCAN+rVV10": [135, 133, 170], "r²SCAN": [136, 127, 160], "PBEsol": [133, 132, 165], "LDA": [140, 147, 183]}, "C44_C55_C66_GPa": {"r²SCAN+rVV10": [88, 92, 128], "r²SCAN": [86, 87, 124], "PBEsol": [81, 86, 121], "LDA": [85, 93, 130]}, "gap_eV": {"r²SCAN+rVV10": 3.96, "r²SCAN": 4.03, "PBEsol": 3.57, "LDA": 3.52, "HSE06": 5.17}, "lattice_constants_A": {"r²SCAN+rVV10": [5.201, 5.01, 5.043], "r²SCAN": [5.217, 5.021, 5.058], "PBEsol": [5.194, 5.005, 5.037], "LDA": [5.149, 4.968, 4.994]}, "what_explains_them_in_r²SCAN+rVV10": {"angles_deg": [88.4, 88.6, 88.5], "volume_per_cation_site_A3": 32.81, "density_g_per_cm3": 8.24, "by_element": {"Zn": {"coordination": 4.9, "bond_A": 2.064, "bader_charge_e": 1.37, "mean_born_charge_e": 2.41, "shift_against_O_pm_per_MV_per_cm": 1.56, "shift_against_O_pm_per_percent_of_strain": -2.95}, "Hf": {"coordination": 6.7, "bond_A": 2.114, "bader_charge_e": 2.72, "mean_born_charge_e": 5.22, "shift_against_O_pm_per_MV_per_cm": 0.79, "shift_against_O_pm_per_percent_of_strain": -1.24}, "Zr": {"coordination": 6.7, "bond_A": 2.131, "bader_charge_e": 2.69, "mean_born_charge_e": 5.31, "shift_against_O_pm_per_MV_per_cm": 0.83, "shift_against_O_pm_per_percent_of_strain": -1.3}, "O": {"coordination": 3.4, "bond_A": 2.121, "bader_charge_e": -1.35, "mean_born_charge_e": -2.63}}, "mean_stress_in_the_plane_GPa": -7.7, "anions'_mean_polar_shift_A": 0.284, "vacancies'_and_guest_anions'_sites": [{"what": "anion vacancy", "bonded_sites": ["Hf", "Zn", "Zr"], "nearest_dopant_A": 2.1}], "effective_polar_frequency_per_cm": 315, "ions'_part_of_the_permittivity_33": {"linear": 20.0, "between fields of ±1 MV/cm": 20.0}, "with_the_ions_clamped": {"e33_C_per_m2": 0.6, "C33_GPa": 451}, "ions'_part_of_e33_C_per_m2": {"linear": -2.52, "between strains of ±0.5%": -2.52}}}, "tetragonal (P4₂/nmc)": {"orientation": "It has its fourfold axis at about 55° to the film's normal.", "mean_static_permittivity": {"r²SCAN+rVV10": 34.3, "r²SCAN": 29.8, "PBEsol": 35.0, "LDA": 33.6}, "static_permittivity_normal_to_the_film": {"r²SCAN+rVV10": 38.3, "r²SCAN": 28.3, "PBEsol": 38.0, "LDA": 39.6}, "static_permittivity's_principal_values": {"r²SCAN+rVV10": [18.0, 37.1, 47.9], "r²SCAN": [17.6, 33.0, 38.9], "PBEsol": [18.9, 39.3, 46.7], "LDA": [19.3, 34.8, 46.7]}, "mean_optical_permittivity": {"r²SCAN+rVV10": 4.82, "r²SCAN": 4.77, "PBEsol": 5.22, "LDA": 5.28}, "gap_eV": {"r²SCAN+rVV10": 4.4, "r²SCAN": 4.42, "PBEsol": 3.93, "LDA": 3.91, "HSE06": 5.56}, "lattice_constants_A": {"r²SCAN+rVV10": [5.221, 5.07, 5.082], "r²SCAN": [5.263, 5.088, 5.105], "PBEsol": [5.222, 5.069, 5.084], "LDA": [5.141, 5.02, 5.028]}, "share_of_Hf_and_Zr_with_eight_bonds_of_those_that_vacancies_allow": {"r²SCAN+rVV10": 0.48, "r²SCAN": 0.41, "PBEsol": 0.48, "LDA": 0.63}, "what_explains_them_in_r²SCAN+rVV10": {"angles_deg": [87.3, 87.9, 87.6], "volume_per_cation_site_A3": 33.54, "density_g_per_cm3": 8.061, "by_element": {"Zn": {"coordination": 3.7, "bond_A": 1.969, "bader_charge_e": 1.36, "mean_born_charge_e": 2.33, "shift_against_O_pm_per_MV_per_cm": 0.86}, "Hf": {"coordination": 6.4, "bond_A": 2.117, "bader_charge_e": 2.73, "mean_born_charge_e": 5.18, "shift_against_O_pm_per_MV_per_cm": 1.46}, "Zr": {"coordination": 6.5, "bond_A": 2.144, "bader_charge_e": 2.69, "mean_born_charge_e": 5.3, "shift_against_O_pm_per_MV_per_cm": 1.28}, "O": {"coordination": 3.3, "bond_A": 2.129, "bader_charge_e": -1.35, "mean_born_charge_e": -2.62}}, "mean_stress_in_the_plane_GPa": -1.3, "anions'_mean_tetragonal_shift_along_a_b_c_A": [0.29, 0.03, 0.0], "vacancies'_and_guest_anions'_sites": [{"what": "anion vacancy", "bonded_sites": ["Hf", "Hf", "Zn", "Zr"], "nearest_dopant_A": 2.2}], "effective_polar_frequency_per_cm": 237, "ions'_part_of_the_permittivity_33": {"linear": 32.7, "between fields of ±1 MV/cm": 32.8}}}, "monoclinic (P2₁/c)": {"orientation": "It has its long axis (when stress-free) at about 55° to the film's normal, its twofold axis at about 55° to the film's normal and the normal within its acute angle.", "mean_static_permittivity": {"r²SCAN+rVV10": 22.7, "r²SCAN": 22.0, "PBEsol": 22.6}, "static_permittivity_normal_to_the_film": {"r²SCAN+rVV10": 21.1, "r²SCAN": 20.7, "PBEsol": 21.4}, "static_permittivity's_principal_values": {"r²SCAN+rVV10": [16.5, 21.4, 30.2], "r²SCAN": [16.2, 21.4, 28.3], "PBEsol": [17.1, 21.8, 28.8]}, "mean_optical_permittivity": {"r²SCAN+rVV10": 4.7, "r²SCAN": 4.67, "PBEsol": 5.1}, "gap_eV": {"r²SCAN+rVV10": 4.22, "r²SCAN": 4.3, "PBEsol": 3.83, "HSE06": 5.41}, "lattice_constants_A": {"r²SCAN+rVV10": [5.043, 5.149, 5.336], "r²SCAN": [5.056, 5.166, 5.362], "PBEsol": [5.039, 5.148, 5.338]}, "no_value": {"LDA": "It relaxed to a structure nearer to the tetragonal phase. It ended 0.18 Å rms from the pure tetragonal phase, with 0 atoms over 0.7 Å from its sites, and 10% of the way to the antipolar phase."}, "what_explains_them_in_r²SCAN+rVV10": {"angles_deg": [83.9, 87.1, 88.7], "volume_per_cation_site_A3": 34.39, "density_g_per_cm3": 7.862, "by_element": {"Zn": {"coordination": 4.9, "bond_A": 2.073, "bader_charge_e": 1.37, "mean_born_charge_e": 2.42, "shift_against_O_pm_per_MV_per_cm": 0.92}, "Hf": {"coordination": 6.4, "bond_A": 2.11, "bader_charge_e": 2.72, "mean_born_charge_e": 5.18, "shift_against_O_pm_per_MV_per_cm": 0.45}, "Zr": {"coordination": 6.3, "bond_A": 2.124, "bader_charge_e": 2.69, "mean_born_charge_e": 5.27, "shift_against_O_pm_per_MV_per_cm": 0.51}, "O": {"coordination": 3.3, "bond_A": 2.119, "bader_charge_e": -1.35, "mean_born_charge_e": -2.61}}, "mean_stress_in_the_plane_GPa": -2.1, "vacancies'_and_guest_anions'_sites": [{"what": "anion vacancy", "bonded_sites": ["Hf", "Zn", "Zr"], "nearest_dopant_A": 2.1}], "effective_polar_frequency_per_cm": 303, "ions'_part_of_the_permittivity_33": {"linear": 12.2, "between fields of ±1 MV/cm": 12.2}}}}, "changes": {"from": "Hf0.5Zr0.5O2 with Zn on 3.12% of the cation sites and compensating vacancies on 1.56% of the O sites, as a (111) film at 0% biaxial strain", "the polar phase's static permittivity normal to the film": {"r²SCAN+rVV10": 0.3, "r²SCAN": 0.4, "PBEsol": 0.3, "LDA": 0.3, "methods_agree_on_the_sign": "yes"}, "the polar phase's e33, in C/m²": {"r²SCAN+rVV10": -0.5, "r²SCAN": -0.4, "PBEsol": -0.48, "LDA": -0.61, "methods_agree_on_the_sign": "yes"}, "the polar phase's d33 with its plane clamped, in pm/V": {"r²SCAN+rVV10": -1.5, "r²SCAN": -1.51, "PBEsol": -1.57, "LDA": -1.64, "methods_agree_on_the_sign": "yes"}, "the tetragonal phase's static permittivity normal to the film, with its fourfold axis at about 55° to the film's normal": {"r²SCAN+rVV10": -24.7, "r²SCAN": -50.6, "PBEsol": -32.3, "LDA": -8.8, "methods_agree_on_the_sign": "yes"}, "the monoclinic phase's static permittivity normal to the film, with its long axis (when stress-free) at about 55° to the film's normal, its twofold axis at about 55° to the film's normal and the normal within its acute angle": {"r²SCAN+rVV10": -1.6, "r²SCAN": -1.3, "PBEsol": -0.9, "methods_agree_on_the_sign": "yes", "note": "In at least one method the other case's monoclinic cell is far from its pure phase."}}, "r²SCAN+rVV10_structure_of_the_polar_phase": {"cell_A": [[10.399, 0.143, 0.135], [0.123, 10.018, 0.135], [0.123, 0.143, 10.084]], "fractional_positions": {"Zn": "0.9694 0.9766 0.9794", "Hf": "0.9832 0.9924 0.5031; 0.0157 0.7615 0.2509; 0.9837 0.4961 0.5027; 0.0152 0.2553 0.7482; 0.7334 0.7606 0.4995; 0.7318 0.2590 0.5000; 0.5159 0.7586 0.7510; 0.5168 0.7608 0.2532; 0.4901 0.4959 0.9981; 0.4849 0.4942 0.4982; 0.5191 0.2591 0.7497; 0.2620 0.9866 0.2519; 0.2298 0.7624 0.0038; 0.2320 0.7610 0.5020; 0.2516 0.2639 0.9889", "Zr": "0.0137 0.7593 0.7542; 0.9880 0.4876 0.9999; 0.0132 0.2636 0.2687; 0.7648 0.9889 0.7476; 0.7725 0.9885 0.2446; 0.7338 0.7583 0.0028; 0.7661 0.4883 0.7517; 0.7653 0.4919 0.2487; 0.7380 0.2531 0.0024; 0.4824 0.9913 0.0011; 0.4832 0.9912 0.5008; 0.5176 0.2574 0.2517; 0.2597 0.9876 0.7558; 0.2647 0.4953 0.7466; 0.2657 0.4934 0.2457; 0.2368 0.2598 0.4995", "O": "0.8617 0.8471 0.8697; 0.8809 0.8502 0.6212; 0.8706 0.8557 0.3760; 0.8753 0.8379 0.1269; 0.9360 0.5822 0.8162; 0.8151 0.5891 0.5689; 0.9342 0.5879 0.3182; 0.8149 0.5801 0.0628; 0.8731 0.3470 0.8764; 0.8813 0.3521 0.6244; 0.8675 0.3574 0.3803; 0.8894 0.3476 0.1279; 0.9335 0.0825 0.7933; 0.8109 0.0853 0.5598; 0.9386 0.0870 0.3170; 0.8379 0.0896 0.0671; 0.6130 0.8932 0.8746; 0.6307 0.8929 0.6245; 0.6185 0.8948 0.3739; 0.6308 0.8968 0.1252; 0.6819 0.6579 0.8193; 0.5642 0.6613 0.5663; 0.6851 0.6613 0.3197; 0.5648 0.6600 0.0730; 0.6197 0.3920 0.8743; 0.6322 0.3950 0.6243; 0.6173 0.3943 0.3744; 0.6364 0.3929 0.1239; 0.6830 0.1585 0.8205; 0.5638 0.1604 0.5689; 0.6888 0.1621 0.3160; 0.5677 0.1565 0.0695; 0.3666 0.8536 0.8777; 0.3793 0.8521 0.6271; 0.3686 0.8530 0.3774; 0.3816 0.8529 0.1266; 0.4348 0.5888 0.8155; 0.3162 0.5892 0.5654; 0.4339 0.5879 0.3142; 0.3158 0.5860 0.0636; 0.3752 0.3592 0.8704; 0.3843 0.3540 0.6224; 0.3681 0.3567 0.3718; 0.3893 0.3546 0.1191; 0.4265 0.0947 0.8226; 0.3133 0.0887 0.5736; 0.4319 0.0873 0.3175; 0.3036 0.0890 0.0710; 0.1136 0.8920 0.8804; 0.1301 0.8959 0.6277; 0.1172 0.8948 0.3789; 0.1338 0.8915 0.1318; 0.1845 0.6625 0.8221; 0.0670 0.6595 0.5707; 0.1862 0.6617 0.3217; 0.0702 0.6489 0.0773; 0.1235 0.3935 0.8737; 0.1325 0.3936 0.6246; 0.1177 0.3998 0.3747; 0.1343 0.3629 0.1220; 0.1761 0.1573 0.8335; 0.0636 0.1640 0.5619; 0.1836 0.1600 0.3173"}}, "notes_on_the_results": {"doubts": ["In every method the tetragonal cell has distorted with the cell's own period, and only 41 to 63% of the Hf and Zr that could have eight bonds keep them. That can halve its permittivity.", "In every method the monoclinic cell lies 36 to 43% of the way from the pure phase to the tetragonal phase, so its permittivity can be far from an undistorted one's."]}, "run_times": ["one phase's search with PET-MAD, and its r²SCAN+rVV10 relaxations in our DFT code, 6 runs (95 atoms): 557 to 2,485 s each on 4 vCPUs (AMD EPYC).", "one phase's r²SCAN+rVV10 relaxations in our DFT code as a clamped film, with starts and steps from PET-MAD, 3 runs (95 atoms): 193 to 747 s each on 4 vCPUs (AMD EPYC).", "r²SCAN+rVV10 relaxations and responses to fields and strains, for 3 phases, in our DFT code (95 atoms): 4,328 s on 16 vCPUs (AMD EPYC).", "the phases relaxed again in r²SCAN, in our DFT code, with steps from PET-MAD (95 atoms): 299 s on 8 vCPUs (Intel Xeon).", "r²SCAN relaxations and responses to fields and strains, for 3 phases, in our DFT code (95 atoms): 2,151 s on 16 vCPUs (Intel Xeon).", "the phases relaxed again in PBEsol, in our DFT code, with steps from PET-MAD (95 atoms): 329 s on 8 vCPUs (Intel Xeon).", "PBEsol relaxations and responses to fields and strains, for 3 phases, in our DFT code (95 atoms): 1,274 s on 16 vCPUs (Intel Xeon).", "the phases relaxed again in LDA, in our DFT code, with steps from PET-MAD (95 atoms): 386 s on 8 vCPUs (Intel Xeon).", "LDA relaxations and responses to fields and strains, for 2 phases, in our DFT code (95 atoms): 1,225 s on 16 vCPUs (Intel Xeon).", "HSE06 single points in our DFT code, with a search for lower electronic states (95 atoms): 29 s on one H100."]}